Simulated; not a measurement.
{"formula": "LaSc2MgPd4", "space_group": "R-3m", "property": "Bader charges", "method": {"name": "r²SCAN, with Bader's analysis of the density", "program": "our DFT code", "known_error": "In our tests on over 100 crystals, our DFT code's and VASP's mean charges of an element differed by 0.01 e in the median, and by about 0.3 e at most, in perchlorates, where our DFT code's match a calculation with all the electrons."}, "notes": ["Sites are numbered by element in the order of the structure's list, and are given only where an element's atoms differ by 0.05 e or more.", "A Bader charge is not an oxidation state: in a salt it's usually smaller, and in an alloy it also counts how the atoms share the space.", "Our own script averages the atoms' charges, and gives any maximum of the density on a bond between two like atoms of a non-metal or metalloid to those atoms.", "Electrons between the atoms, as in an electride, count as an atom's unless the density has a maximum there."], "structure": {"cell": {"a": 4.561, "c": 26.408}, "sites": [["La", "3a", 0, 0, 0], ["Sc", "6c", 0, 0, 0.2363], ["Mg", "3b", 0, 0, 0.5], ["Pd", "6c", 0, 0, 0.1305], ["Pd", "6c", 0, 0, 0.3993]], "relaxed_in": "r²SCAN", "starting_structure": "a calculated one from the Alexandria database"}, "values": {"mean_charges_e": {"La": 1.5, "Sc": 1.56, "Mg": 1.57, "Pd": -1.55}, "charges_of_unlike_sites_e": {"Pd1": -1.47, "Pd2": -1.63}, "mean_basin_volumes_Å3": {"La": 23.1, "Sc": 11.4, "Mg": 5.6, "Pd": 26.8}}, "ground_state": {"method": "r²SCAN", "program": "our DFT code", "energy_above_hull_meV_per_atom": 58, "magnetic_order": "none"}, "run_times": {"this_property": ["Our DFT code, r²SCAN single point with Bader charges (8 atoms, 578 k-points): 15 s on 4 vCPUs (AMD EPYC)."]}}